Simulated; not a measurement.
{"formula": "Pt3CuAl", "space_group": "Cmcm", "property": "optical response and colour of a metal", "method": {"name": "r²SCAN", "program": "dft", "known_error": "In our tests on 21 metals, its reflectance near 633 nm missed the measured one by 4 percentage points in the median, but by 19 to 28 in copper, TiN and AuAl₂, and in an earlier test by 38 in VN."}, "notes": ["The spectrum is that of independent particles, without local fields or spin–orbit coupling. The free electrons' damping isn't calculated, but taken as 0.1 eV. The transitions between bands are smeared by 0.1 eV, and their lifetimes, which would smooth peaks and dips, are left out.", "A reflectance is a flat surface's at normal incidence, and the colour is that of its mirror reflection in daylight. They and ε are means over polarisations. The film is free-standing and has that mean ε, and the sunlight is AM1.5G. The sphere is far smaller than the wavelength, and a value for a range is a mean over photon energy.", "r²SCAN puts the filled d bands of Cu too high, so any transitions from them begin too low, in a true metal by some tenths of an eV.", "The lowest plasmon is taken as the first energy at which ε₁ rises through zero with an ε₂ under 2, or under 5 if that zero is sharp. The strongest peak of energy loss can lie far higher. Over 8 eV ε₁ often grazes zero, so the plasmon can be many eV wide, and another zero could have counted. Its energy hasn't been tested against measurement."], "structure": {"cell": {"a": 3.969, "b": 17.893, "c": 3.961}, "sites": [["Pt", "4c", 0, 0.0573, 0.25], ["Pt", "4c", 0, 0.2498, 0.25], ["Pt", "4c", 0, 0.4414, 0.25], ["Cu", "4c", 0, 0.8478, 0.25], ["Al", "4c", 0, 0.6525, 0.25]], "relaxed_in": "r²SCAN", "starting_structure": "a calculated one from the Alexandria database"}, "values": {"unscreened_plasma_energy_of_free_electrons_eV": 5.97, "least_unscreened_plasma_energy_over_polarisations_eV": 5.44, "polarisation_of_plasmon_and_onset": "along a", "lowest_plasmon_eV": 17.14, "interband_onset_eV": null, "reflectance_percent": {"450 nm": 52, "550 nm": 57, "633 nm": 62, "650 nm": 63}, "permittivity_at_633_nm": {"ε1": -8.2, "ε2": 17}, "interband_ε2": {"0.5 eV": 71, "0.75 eV": 42, "1 eV": 32, "1.25 eV": 26, "1.5 eV": 22, "2 eV": 16, "3 eV": 12, "5 eV": 6.0}, "plasmonic_quality_−ε1/ε2_at_633_nm": 0.49, "colour_CIELAB": {"L*": 81, "a*": 1, "b*": 5, "C*": 6}, "sunlight_absorbed_by_an_opaque_piece_percent": 33, "daylight_through_a_10_nm_film_percent": 27, "width_of_hyperbolic_range_eV": 0.0, "absorption_of_a_small_sphere_in_water_um2_per_um3": {"400 to 700 nm": 19, "700 to 1350 nm": 4.6}, "mean_interband_ε2_from_800_to_2500_nm": 35}, "ground_state": {"method": "r²SCAN", "program": "dft", "energy_above_hull_meV_per_atom": 12, "magnetic_order": "none"}, "notes_on_the_results": {"notes": ["The free electrons' plasma energy is 5.97 eV (6.3 along a, 5.4 along b and 6.1 along c). The plasmon is given for light polarised along a, where the crystal conducts best. That polarisation's ε₁ first rises through zero at 5.40 eV, but with an ε₂ of 5.8 that is too damped to count as a plasmon. The lowest zero that is sharp, or has little loss, is the plasmon at 17.14 eV.", "For light polarised along a, the ε₂ of the transitions between bands is already over 1 at 0.3 eV, the lowest energy that is looked at, so no onset is given. A clear window, in which it stays under 1 just above the plasmon, is looked for only where the plasmon lies under 5 eV.", "At 633 nm, depending on the polarisation, it reflects 60% along a, 66% along b and 61% along c, a contrast of 6 points.", "The absorption of a small sphere of it in water has no strong, clear peak between 0.5 and 5 eV, but rises to 70 μm² per μm³ by 5 eV. The sphere's plasmon needs ε₁ near −3.5 and a small ε₂.", "From 5.09 eV to 5.46 eV, ε₁ is negative for one polarisation and positive for another, and that is the widest of several such stretches. But to count as hyperbolic it has to be larger in size than ε₂ in both, and no such range is 0.05 eV wide. Within that stretch it comes nearest at 5.20 eV, where ε is −0.06 + 6.2i along a, 0.35 + 5.1i along b and −0.40 + 6.2i along c."]}, "run_times": {"this_property": ["r²SCAN single point with independent-particle optics (10 atoms, 432 k-points, 216-point k-mesh for the optics, 152 bands, k·p interpolation between the k-points): 2.5 min on 4 vCPUs (AMD EPYC)."]}}